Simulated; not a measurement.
{"formula": "Mg2InBi", "space_group": "P2_1/m", "property": "electric field gradients and quadrupole couplings", "method": {"name": "r²SCAN+rVV10", "program": "dft", "known_error": "In our tests on 74 crystals, 83 quadrupole couplings of various elements lay typically 10% from the measured ones, and within 25% four times in five, though small ones can be far off."}, "notes": ["The gradients are for atoms at rest. Vzz is the tensor's principal value of largest size. A coupling is the size of eQVzz/h, for the isotope's tabulated quadrupole moment Q (Stone, IAEA, INDC(NDS)-0833, 2021, and for Bi arXiv:2503.19488). A site's number counts its element's sites in the structure's order. The gradients are calculated with harder PAW data than usual, which can change the gradients at elements other than Bi by about a tenth.", "Spin–orbit coupling is left out, which can move the gradients at and beside In and Bi. In our tests it moved some heavy elements' by next to nothing, and Bi's in Bi₂Se₃ by over half."], "caution": "Some of these results are doubtful; see the notes after them.", "values": {"sites": {"Mg1": {"Vzz_1e21_V_per_m2": 0.44, "asymmetry": 0.29, "isotope": "25Mg", "quadrupole_coupling_size_MHz": 2.1, "highest_NQR_line_MHz": 0.62}, "Mg2": {"Vzz_1e21_V_per_m2": -0.11, "asymmetry": 0.64, "isotope": "25Mg", "quadrupole_coupling_size_MHz": 0.547, "highest_NQR_line_MHz": 0.154}, "In": {"Vzz_1e21_V_per_m2": 10.7, "asymmetry": 0.16, "isotope": "115In", "quadrupole_coupling_size_MHz": 199, "highest_NQR_line_MHz": 33.1}, "Bi": {"Vzz_1e21_V_per_m2": 41.8, "asymmetry": 0.06, "Vzz_axis": "at 55° to its shortest bond (to Mg)", "isotope": "209Bi", "quadrupole_coupling_size_MHz": 427, "highest_NQR_line_MHz": 71.1}}}, "structure": {"cell": {"a": 6.24, "b": 5.053, "c": 6.623, "beta": 104.56}, "sites": [["Mg", "2e", 0.151, 0.25, 0.0864], ["Mg", "2e", 0.2832, 0.25, 0.6375], ["In", "2e", 0.6458, 0.25, 0.0769], ["Bi", "2e", 0.7883, 0.25, 0.6394]], "relaxed_in": "r²SCAN+rVV10", "starting_structure": "a calculated one from the Alexandria database"}, "ground_state": {"method": "r²SCAN+rVV10", "program": "dft", "energy_above_hull_meV_per_atom": 92, "magnetic_order": "none"}, "notes_on_the_results": {"notes": ["By Löwdin's projections, Bi's p orbital along the axis of Vzz holds 1.23 electrons, and the two across it 1.53 each on average. These counts move charge from anions to cations, so they compare only between sites with like neighbours, and to about 0.03 electron. In our tests such counts followed large changes of a gradient, but not always those of about 10%.", "At Mg1, Mg2 and In, a coarser mesh of k-points may change the gradient by up to a quarter, or by 0.04 × 10²¹ V/m² where it is small."]}, "run_times": {"this_property": ["r²SCAN+rVV10 single point with electric field gradients, 2 runs (8 atoms, 800 eV cutoff): 42 s (960 k-points) and 93 s (1,872 k-points) on 16 vCPUs (AMD EPYC).", "r²SCAN+rVV10 single point (8 atoms, 480 k-points): 14 s on 16 vCPUs (AMD EPYC).", "Together these used 40 vCPU-minutes."]}}